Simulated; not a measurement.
{"formula": "Ca12Al14O33", "space_group": "I-4", "property": "relaxed structure and ground state", "method": {"name": "SCAN", "program": "VASP 6.6.1", "in_general": "The crystal is relaxed with density functional theory in VASP, a plane-wave PAW code, using SCAN, a meta-GGA functional, with spin. DFT starts from a learned potential's guess (PET-MAD or PET-OMat) where that lies near the starting structure, and from the starting structure too where the guess goes far. A few collinear magnetic orders are tried wherever a moment survives, and the relaxation keeps the starting symmetry unless such an order lowers it. All this is at 0 K, for perfectly ordered crystals, without zero-point energy, spin–orbit coupling, a Hubbard U or long-range dispersion forces. VASP gives the energies, forces and stresses, and our own optimiser moves the atoms and the cell, with the stress corrected for the finite cutoff.", "caveats": ["The real crystal has an extra oxide ion in a sixth of its cages, at random. This is an ordered model of it."]}, "structure": {"cell": {"a": 11.975, "c": 11.876}, "sites": [["Ca", "4e", 0, 0, 0.3211], ["Ca", "4f", 0, 0.5, 0.5144], ["Ca", "8g", 0.1113, 0.2469, 0.1227], ["Ca", "8g", 0.1354, 0.7542, 0.6232], ["Al", "2a", 0, 0, 0], ["Al", "2c", 0, 0.5, 0.25], ["Al", "8g", 0.0165, 0.7692, 0.8567], ["Al", "8g", 0.0183, 0.7304, 0.3925], ["Al", "8g", 0.1259, 0.2504, 0.6257], ["O", "2b", 0, 0, 0.5], ["O", "8g", 0.0353, 0.1917, 0.7233], ["O", "8g", 0.0371, 0.308, 0.525], ["O", "8g", 0.0581, 0.5972, 0.3411], ["O", "8g", 0.0597, 0.8932, 0.9208], ["O", "8g", 0.0676, 0.318, 0.9365], ["O", "8g", 0.0691, 0.1937, 0.3068], ["O", "8g", 0.1471, 0.7112, 0.8158], ["O", "8g", 0.1536, 0.7796, 0.4274]], "relaxed_in": "SCAN", "starting_structure": "a calculated one from the Alexandria database", "before_relaxation": {"space_group": "I-4", "cell": {"a": 12.117, "c": 12.015}, "sites": [["Ca", "4e", 0, 0, 0.3227], ["Ca", "4f", 0, 0.5, 0.5141], ["Ca", "8g", 0.1116, 0.2468, 0.1232], ["Ca", "8g", 0.1354, 0.7535, 0.6234], ["Al", "2a", 0, 0, 0], ["Al", "2c", 0, 0.5, 0.25], ["Al", "8g", 0.0167, 0.7694, 0.857], ["Al", "8g", 0.0179, 0.7304, 0.3927], ["Al", "8g", 0.1258, 0.2504, 0.6257], ["O", "2b", 0, 0, 0.5], ["O", "8g", 0.0352, 0.1921, 0.7234], ["O", "8g", 0.037, 0.3082, 0.5253], ["O", "8g", 0.0578, 0.5972, 0.3412], ["O", "8g", 0.0599, 0.8933, 0.9209], ["O", "8g", 0.0672, 0.3179, 0.9366], ["O", "8g", 0.0697, 0.1941, 0.3074], ["O", "8g", 0.1475, 0.7116, 0.8161], ["O", "8g", 0.1533, 0.7797, 0.4272]]}}, "values": {"volume_Å3_per_atom": 14.43, "density_g_per_cm3": 2.7, "formation_energy_eV_per_atom": -3.336, "band_gap_eV": 2.19, "least_direct_gap_eV": 2.19, "magnetic_order": "none"}, "notes_on_the_results": {"notes": ["Relaxed Ca₁₂Al₁₄O₃₃: space group I-4, 59 atoms in the primitive cell, 14.43 Å³ per atom, 2.70 g/cm³", "Neighbours: Ca1 has 5 O (1 at 2.13, 2 at 2.39 and 2 at 2.47 Å) [distorted CaO₅ square pyramid; 2 more O at 3.22 Å]. Ca2, Ca3 and Ca4 have 6 O at 2.30 to 2.54 Å [distorted CaO₆ trigonal prism]. Al1, Al2, Al3, Al4 and Al5 have 4 O at 1.72 to 1.78 Å [AlO₄ tetrahedron, angles 98 to 121°]. O1 has 2 Ca at 2.13 Å (180° apart). O2, O3, O4, O8 and O9 have 2 Al at 1.73 to 1.78 Å (135 to 138° apart) and 2 Ca at 2.35 to 2.54 Å. O5 has 2 Al at 1.74 and 1.75 Å (138° apart) and 1 Ca at 2.30 Å. O6 and O7 have 1 Al at 1.72 to 1.73 Å and 3 Ca at 2.33 to 2.47 Å. The shortest Ca–Al distance is 3.09 Å, Al–Al 3.24 Å and Ca–Ca 3.42 Å.", "Formation energy: −3.336 eV per atom, from fcc Ca (space group Fm-3m), fcc Al (space group Fm-3m) and O₂ molecules.", "Magnetism: no moments survive from a start with parallel spins.", "Band gap (SCAN): 2.19 eV, direct, at Γ."]}, "run_times": {"this_calculation": ["The learned potential PET-MAD, first guess at the structure, which DFT may not use (59 atoms): 22 s on 4 vCPUs (AMD EPYC).", "VASP, SCAN single point, 2 runs (59 atoms): 13 min (2×2×2 k-mesh, spin-polarised, light settings) and 18 min (3×3×3 k-mesh) on 16 vCPUs.", "The learned potential PET-OMat, finite-difference Hessian to precondition DFT's relaxation (59 atoms): 23 s on 4 vCPUs (AMD EPYC).", "VASP, SCAN relaxation (59 atoms, 2×2×2 k-mesh, 3 steps): 35 min on 16 vCPUs (AMD EPYC).", "VASP, SCAN single point with band energies (59 atoms, 16 k-points, bands at 17 k-points): 47 min on 16 vCPUs (AMD EPYC).", "Together these used 30 vCPU-hours."]}}